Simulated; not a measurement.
{"material": "amorphous Si₅₆Ge₂₄Na₁₅B₅ oxide", "family": "silicate glasses and oxynitrides", "design": {"base": "Si", "second": "Na", "second_percent": 15, "third": "B", "third_percent": 5, "fourth": "Ge", "fourth_percent": 24, "nitrogen": 0}, "nominal_atomic_percent": {"B": 1.82, "Ge": 8.73, "Na": 5.45, "O": 63.64, "Si": 20.36}, "method": "The learned potential PET-MAD-S 1.6 cooled 6 melts of about 100 atoms (starting temperature 3800 to 4400 K) at 110 to 120 K/ps, with its pressure corrected to DFT's, to 45% of their starting temperature, and then to 300 K in a few ps. r²SCAN+rVV10 then relaxed each glass's atoms and volume at 0 K. Springs kept the hot anions from pairing. So fast a quench leaves more disorder than a real glass has, and the composition may really crystallise or unmix. VASP then calculated the cells in r²SCAN+rVV10 at one k-point, without spin. A cell counts as relaxed if no force is over 0.15 eV/Å. A learned potential proposes how the ions follow a strain or a field, and directions in which it slides are pinned. That can leave one cell's modulus a fifth too high. The moduli are Voigt's averages, an upper bound. Neighbours are counted within 1.32 times the cation's usual distance to its three nearest anions, and their means are over the cations. The mean bond length averages each kind of bond's median. The formation energy is from the elements' crystals and molecules, whose runs had their own cutoff and k-meshes, with no correction. The electrons' responses are plain r²SCAN's. The spectrum is of independent electrons on a finer mesh, with the empty bands raised by HSE06's shift. Tauc's line is fitted where α is 30,000 to 200,000 per cm, and no gap is given where it ends well below the cells' lowest transitions. The index is at 633 nm, from ε∞ in a finite field, with that spectrum's dispersion.", "check_against_measurements": {"summary": "Against measurements on dense films and bulk glasses of oxides and oxynitrides, this method's mean error, and its root-mean-square error in a change, were: density 1% low and 5% (45 cases); Young's modulus 18% low and 21% (29 cases); index 1% high and 3% (34 cases); dielectric constant κ 3% low and 37% (76 cases); Tauc gap 13% low and 23% (31 cases, and 1 with no value). Over amorphous materials of all sorts, they were 1% high and 2% for 50 bond lengths, and 1% high and 13% for 53 coordination numbers. No formation energy or thermal conductivity was compared.", "properties": {"density": {"bar": "met", "least_change_taken_as_resolved": "12%"}, "Young's modulus": {"bar": "missed, with an error in a change of 21% (23% among films), against a bar of 11% and 64% for predicting no change", "least_change_taken_as_resolved": "26%"}, "refractive index": {"bar": "missed, with an error in a change of 4.1% among films, against a bar of 3.5% and 19% for predicting no change", "least_change_taken_as_resolved": "7%"}, "dielectric constant κ": {"bar": "missed, with an error in a change of 37% (45% among films), against a bar of 15% and 90% for predicting no change", "least_change_taken_as_resolved": "57%"}, "Tauc gap": {"bar": "missed, with an error in a change of 23%, against a bar of 9% and 39% for predicting no change", "least_change_taken_as_resolved": "26%"}, "mean bond length": {"bar": "missed, with an error in a change of 2.7% among films, against a bar of 2% and 22% for predicting no change", "least_change_taken_as_resolved": "4%"}, "mean coordination number": {"bar": "missed, with an error in a change of 13% (15% among films), against a bar of 10% and 69% for predicting no change", "least_change_taken_as_resolved": "17%"}}}, "density_g_per_cm3": {"mean": 2.677, "standard_error": 0.059, "cells": 6}, "youngs_modulus_gpa": {"mean": 55.748, "standard_error": 2.891, "cells": 6}, "refractive_index": {"mean": 1.524, "standard_error": 0.013, "cells": 4}, "static_dielectric_constant": {"mean": 5.121, "standard_error": 0.174, "cells": 4}, "tauc_gap_ev": {"mean": 5.525, "standard_error": 0.17, "cells": 4}, "mean_coordination": {"mean": 4.22, "standard_error": 0.05, "cells": 6}, "mean_bond_length_angstrom": {"mean": 1.811, "standard_error": 0.01, "cells": 6}, "formation_energy_ev_per_atom": {"mean": -2.551, "standard_error": 0.008, "cells": 6}, "reuss_lower_bound_on_youngs_modulus_gpa": 48.583, "neighbours": {"B": {"O": {"number": 3.0, "median_distance_angstrom": 1.376}}, "Ge": {"O": {"number": 4.231, "median_distance_angstrom": 1.761}}, "Na": {"O": {"number": 5.364, "median_distance_angstrom": 2.476}}, "O": {"B": {"number": 0.087, "median_distance_angstrom": 1.376}, "Ge": {"number": 0.577, "median_distance_angstrom": 1.761}, "Na": {"number": 0.465, "median_distance_angstrom": 2.476}, "Si": {"number": 1.286, "median_distance_angstrom": 1.623}}, "Si": {"O": {"number": 4.016, "median_distance_angstrom": 1.623}}}, "spectrum": {"note": "Near and below the gap it includes the defect states that so fast a quench leaves.", "photon_energy_ev": [4.5, 5.0, 5.5, 6.0, 6.5, 7.0, 7.5, 8.0, 8.5], "epsilon_2": [0.0, 0.005, 0.017, 0.066, 0.145, 0.265, 0.474, 0.674, 0.752]}, "notes_on_the_results": {"remarks": ["HSE06's highest filled and lowest empty levels at Γ, which may be a defect's, lie 4.49, 4.87, 5.49, 5.11 eV apart in the cells. It puts the six levels on each side of the gap 1.27 eV further apart, on average, than r²SCAN does.", "Tauc's line is fitted to the cells' mean r²SCAN spectrum of independent electrons, raised by that much, where α is 30,000 to 200,000 cm⁻¹. α first reaches 10,000 cm⁻¹ at 5.95 eV and 100,000 cm⁻¹ at 7.50 eV.", "The cells' own indices are 1.512, 1.562, 1.501, 1.520, and those cells' mean density is 2.710 g/cm³."]}, "run_times": ["melt and quench on the learned potential PET-MAD-S 1.6 (with VASP's single points, to correct its pressure), 6 runs (97 to 104 atoms): 7,620 to 10,595 s each on 4 vCPUs (AMD EPYC).", "r²SCAN+rVV10 relaxation in VASP, 6 runs (97 to 104 atoms): 597 to 5,063 s each on 16 vCPUs (AMD EPYC).", "r²SCAN response to a field in VASP, 4 runs (99 to 104 atoms): 1,673 to 2,521 s each on 16 vCPUs (AMD EPYC).", "r²SCAN response to a field in VASP (again, by damped steps, as the Born charges had missed their sum rule), 4 runs (99 to 104 atoms): 2,055 to 2,753 s each on 16 vCPUs (AMD EPYC).", "r²SCAN+rVV10 force constants in VASP, 4 runs (99 to 104 atoms): 987 to 1,375 s each on 16 vCPUs (AMD EPYC).", "r²SCAN+rVV10 elastic constants in VASP, 6 runs (97 to 104 atoms): 1,480 to 3,343 s each on 16 vCPUs (AMD EPYC).", "HSE06 levels in VASP, 4 runs (99 to 104 atoms): 143 to 246 s each on 16 vCPUs (AMD EPYC).", "r²SCAN optical spectrum in VASP, 4 runs (99 to 104 atoms): 625 to 1,127 s each on 16 vCPUs (AMD EPYC, Intel Xeon)."]}